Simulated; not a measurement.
{"material": "amorphous Ta₇₂Hf₁₅Zr₁₃ oxide", "family": "amorphous high-κ oxides", "design": {"base": "Ta", "second": "Hf", "second_percent": 15, "third": "Zr", "third_percent": 13, "fourth": null, "fourth_percent": 0, "nitrogen": 0}, "nominal_atomic_percent": {"Hf": 4.46, "O": 70.24, "Ta": 21.43, "Zr": 3.87}, "method": "One cell of this glass, which learned potentials quenched from the melt and DFT then relaxed. One cell's values scatter about the glass's. Springs kept the hot anions from pairing. So fast a quench leaves more disorder than a real glass has, and the composition may really crystallise or unmix. VASP then calculated the cells in r²SCAN+rVV10 at one k-point, without spin. A learned potential proposes how the ions follow a strain or a field, and directions in which it slides are pinned. That can leave one cell's modulus a fifth too high. The moduli are Voigt's averages, an upper bound. Neighbours are counted within 1.32 times the cation's usual distance to its three nearest anions, and their means are over the cations. The mean bond length averages each kind of bond's median. The formation energy is from the elements' crystals and molecules, with no correction. The electrons' responses are plain r²SCAN's. The spectrum is of independent electrons on a finer mesh, with the empty bands raised by HSE06's shift. Tauc's line is fitted where α is 30,000 to 200,000 per cm, and no gap is given where it ends well below the cells' lowest transitions. The index is at 633 nm, from ε∞ in a finite field, with that spectrum's dispersion.", "check_against_measurements": {"summary": "Against measurements on dense films and bulk glasses of oxides and oxynitrides, this method's mean error, and its root-mean-square error in a change, were: density 1% low and 5% (45 cases); Young's modulus 18% low and 21% (29 cases); index 1% high and 3% (34 cases); dielectric constant κ 3% low and 37% (76 cases); Tauc gap 13% low and 23% (31 cases, and 1 with no value). Over amorphous materials of all sorts, they were 1% high and 2% for 50 bond lengths, and 1% high and 13% for 53 coordination numbers. No formation energy or thermal conductivity was compared.", "properties": {"density": {"bar": "met", "least_change_taken_as_resolved": "12%"}, "Young's modulus": {"bar": "missed, with an error in a change of 21% (23% among films), against a bar of 11% and 64% for predicting no change", "least_change_taken_as_resolved": "26%"}, "refractive index": {"bar": "missed, with an error in a change of 4.1% among films, against a bar of 3.5% and 19% for predicting no change", "least_change_taken_as_resolved": "7%"}, "dielectric constant κ": {"bar": "missed, with an error in a change of 37% (45% among films), against a bar of 15% and 90% for predicting no change", "least_change_taken_as_resolved": "57%"}, "Tauc gap": {"bar": "missed, with an error in a change of 23%, against a bar of 9% and 39% for predicting no change", "least_change_taken_as_resolved": "26%"}, "mean bond length": {"bar": "missed, with an error in a change of 2.7% among films, against a bar of 2% and 22% for predicting no change", "least_change_taken_as_resolved": "4%"}, "mean coordination number": {"bar": "missed, with an error in a change of 13% (15% among films), against a bar of 10% and 69% for predicting no change", "least_change_taken_as_resolved": "17%"}}}, "atoms_in_the_cell": {"Hf": 4, "O": 71, "Ta": 22, "Zr": 4}, "density_g_per_cm3": 7.834, "youngs_modulus_gpa": 121.148, "mean_coordination": 6.067, "mean_bond_length_angstrom": 2.029, "formation_energy_ev_per_atom": -3.186, "bulk_modulus_gpa": 95.426, "shear_modulus_gpa": 47.015, "failures": [], "structure_from_the_learned_potential": {"cubic_cell_side_angstrom": 11.006, "positions_angstrom": {"Hf": [[4.835, 0.445, 5.558], [0.562, 10.209, 10.603], [9.117, 8.272, 5.991], [10.394, 0.733, 2.272]], "O": [[7.52, 5.187, 4.568], [0.791, 6.503, 9.313], [5.139, 2.721, 8.678], [9.018, 6.039, 10.422], [7.156, 7.064, 1.318], [3.451, 0.759, 4.186], [3.451, 7.384, 2.312], [7.315, 7.385, 6.208], [7.446, 3.702, 0.184], [4.488, 7.246, 0.0], [9.201, 4.793, 7.618], [0.055, 0.465, 8.831], [8.792, 10.377, 5.727], [10.594, 8.809, 4.476], [3.478, 9.75, 1.222], [6.689, 1.16, 0.778], [10.796, 9.326, 6.925], [6.718, 0.856, 6.727], [5.027, 9.431, 5.471], [7.901, 9.399, 0.115], [6.114, 4.716, 6.787], [9.454, 5.242, 2.769], [9.596, 1.588, 6.831], [8.387, 8.005, 3.657], [7.684, 2.877, 5.559], [6.419, 0.545, 4.162], [10.184, 7.081, 7.39], [5.62, 5.176, 1.333], [2.632, 2.178, 8.187], [4.216, 3.438, 2.971], [8.212, 9.084, 7.891], [3.647, 5.216, 8.971], [2.202, 0.363, 10.179], [0.345, 3.505, 7.171], [2.158, 9.402, 3.852], [5.386, 8.586, 8.251], [0.82, 10.339, 1.674], [9.406, 1.834, 4.046], [3.69, 10.7, 7.297], [5.563, 6.646, 3.758], [0.235, 5.287, 0.732], [7.861, 2.639, 8.599], [3.13, 7.576, 8.378], [6.796, 7.498, 9.831], [1.173, 8.2, 0.409], [1.839, 2.912, 4.468], [5.482, 10.284, 10.248], [7.268, 3.107, 2.796], [4.513, 6.875, 6.237], [4.807, 2.407, 6.051], [8.104, 0.162, 9.331], [1.32, 2.344, 1.853], [2.125, 8.701, 6.305], [1.187, 0.504, 6.441], [4.33, 1.232, 1.734], [10.301, 4.018, 5.008], [9.917, 6.48, 5.086], [1.372, 6.17, 6.693], [9.759, 2.55, 1.439], [10.292, 8.682, 9.778], [1.565, 9.431, 8.8], [9.67, 7.862, 1.45], [0.45, 0.469, 4.089], [6.006, 9.22, 2.06], [10.098, 3.033, 9.99], [0.858, 7.204, 2.834], [6.048, 5.315, 9.509], [1.71, 3.416, 10.322], [9.987, 0.403, 0.249], [4.276, 3.247, 0.071], [8.799, 10.527, 2.567]], "Ta": [[8.015, 8.931, 1.94], [10.664, 7.06, 10.691], [7.904, 0.963, 5.139], [7.239, 5.597, 10.906], [5.263, 6.912, 1.96], [9.654, 3.093, 8.151], [4.04, 8.626, 6.819], [10.059, 6.979, 3.198], [8.556, 3.848, 3.869], [2.056, 8.646, 2.108], [7.026, 9.32, 9.4], [2.904, 2.181, 3.093], [6.21, 2.847, 7.17], [6.17, 6.157, 5.549], [2.112, 0.402, 8.292], [3.484, 3.449, 9.441], [10.728, 5.361, 6.475], [1.029, 7.821, 7.885], [0.924, 9.916, 5.174], [0.327, 3.472, 0.534], [4.764, 6.851, 9.272], [5.089, 10.623, 1.033]], "Zr": [[5.676, 2.956, 1.492], [0.255, 2.175, 5.388], [8.343, 1.722, 10.766], [9.472, 10.761, 7.845]]}}, "structure_relaxed_by_dft": {"cubic_cell_side_angstrom": 10.951, "positions_angstrom": {"Hf": [[4.826, 0.422, 5.526], [0.54, 10.183, 10.543], [9.037, 8.221, 5.944], [10.335, 0.751, 2.254]], "O": [[7.432, 5.141, 4.492], [0.788, 6.458, 9.27], [5.154, 2.653, 8.665], [8.98, 5.991, 10.404], [7.127, 7.04, 1.332], [3.398, 0.749, 4.201], [3.404, 7.316, 2.282], [7.267, 7.308, 6.19], [7.403, 3.667, 0.184], [4.488, 7.195, 10.945], [9.195, 4.743, 7.619], [0.019, 0.52, 8.766], [8.751, 10.311, 5.649], [10.549, 8.725, 4.448], [3.455, 9.703, 1.207], [6.638, 1.127, 0.773], [10.727, 9.302, 6.89], [6.725, 0.799, 6.66], [4.965, 9.346, 5.395], [7.827, 9.351, 0.125], [6.146, 4.652, 6.799], [9.401, 5.208, 2.721], [9.571, 1.583, 6.744], [8.323, 7.974, 3.666], [7.653, 2.835, 5.514], [6.345, 0.541, 4.087], [10.109, 7.053, 7.357], [5.624, 5.15, 1.352], [2.637, 2.194, 8.126], [4.232, 3.443, 3.005], [8.154, 9.036, 7.813], [3.613, 5.204, 8.86], [2.156, 0.427, 10.155], [0.395, 3.493, 7.135], [2.168, 9.344, 3.839], [5.371, 8.557, 8.213], [0.804, 10.295, 1.669], [9.404, 1.835, 4.001], [3.694, 10.639, 7.281], [5.475, 6.619, 3.775], [0.267, 5.314, 0.758], [7.882, 2.571, 8.565], [3.09, 7.591, 8.366], [6.79, 7.42, 9.751], [1.154, 8.186, 0.387], [1.862, 2.945, 4.471], [5.428, 10.247, 10.168], [7.257, 3.006, 2.788], [4.482, 6.796, 6.301], [4.799, 2.378, 6.033], [8.023, 0.131, 9.279], [1.316, 2.347, 1.866], [2.1, 8.666, 6.279], [1.214, 0.505, 6.403], [4.283, 1.23, 1.748], [10.251, 3.992, 4.982], [9.829, 6.423, 5.058], [1.364, 6.181, 6.64], [9.708, 2.567, 1.442], [10.23, 8.641, 9.687], [1.553, 9.433, 8.763], [9.614, 7.866, 1.45], [0.458, 0.468, 4.058], [5.94, 9.152, 2.073], [10.081, 3.034, 9.973], [0.854, 7.168, 2.811], [5.988, 5.247, 9.468], [1.73, 3.444, 10.277], [9.907, 0.41, 0.246], [4.264, 3.257, 0.086], [8.721, 10.519, 2.605]], "Ta": [[7.955, 8.905, 1.951], [10.604, 7.021, 10.649], [7.876, 0.941, 5.022], [7.18, 5.58, 10.864], [5.224, 6.898, 1.975], [9.691, 3.039, 8.123], [4.002, 8.584, 6.792], [10.007, 6.95, 3.18], [8.531, 3.831, 3.828], [2.043, 8.619, 2.082], [6.978, 9.277, 9.335], [2.909, 2.184, 3.091], [6.229, 2.785, 7.148], [6.115, 6.083, 5.544], [2.104, 0.417, 8.251], [3.502, 3.444, 9.381], [10.675, 5.34, 6.443], [0.999, 7.798, 7.864], [0.919, 9.863, 5.141], [0.346, 3.49, 0.548], [4.754, 6.809, 9.203], [5.075, 10.588, 1.015]], "Zr": [[5.647, 2.951, 1.515], [0.282, 2.163, 5.345], [8.279, 1.739, 10.704], [9.386, 10.715, 7.77]]}}, "run_times": ["melt and quench on the learned potential PET-MAD-S 1.6, 6 runs (101 to 104 atoms): 7,560 to 8,219 s each on 4 vCPUs (AMD EPYC).", "r²SCAN+rVV10 relaxation in VASP, 6 runs (101 to 104 atoms): 280 to 1,608 s each on 16 vCPUs (AMD EPYC, Intel Xeon).", "r²SCAN response to a field in VASP, 4 runs (101 to 104 atoms): 1,202 to 1,529 s each on 16 vCPUs (Intel Xeon).", "r²SCAN+rVV10 force constants in VASP, 4 runs (101 to 104 atoms): 557 to 883 s each on 16 vCPUs (AMD EPYC, Intel Xeon).", "r²SCAN+rVV10 elastic constants in VASP, 6 runs (101 to 104 atoms): 881 to 1,257 s each on 16 vCPUs (AMD EPYC, Intel Xeon).", "HSE06 levels in VASP, 4 runs (101 to 104 atoms): 236 to 332 s each on 16 vCPUs (AMD EPYC, Intel Xeon).", "r²SCAN optical spectrum in VASP, 4 runs (101 to 104 atoms): 608 to 1,270 s each on 16 vCPUs (AMD EPYC, Intel Xeon)."]}